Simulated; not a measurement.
{"formula": "K4PbO4", "space_group": "P-1", "property": "large polarons", "method": {"name": "r²SCAN, by Fröhlich's model and Feynman's solution of it, from the band masses, the Born charges and the vibrations at Γ", "program": "dft", "known_error": "In our tests on six simple semiconductors and halides, the electrons' coupling lay within 20% of the value that follows from measurements in five (listed by Devreese, arXiv:cond-mat/0004497) and was half of it in CuCl (whose measured phonon we took from memory), and holes, edges of d or f bands and compounds of Pb, Bi or Po weren't tested."}, "notes": ["Spin–orbit coupling is left out. Where an edge is made of the levels of Pb, other than s levels, it can change that carrier's mass severalfold, and the other values change with the mass.", "Masses are in electron masses, at the polar phonons' energy from each band edge, and α is the Fröhlich coupling. The model leaves out short-range forces, which can trap a carrier whatever its α.", "Here k is in the reciprocal vectors of the cell that is given.", "The remaining notes are on the crystal's structure and ground state.", "The gap in r²SCAN is typically 20 to 30% too narrow, by our tests."], "values": {"electron_frohlich_coupling": 3.08, "electron_polaron_binding_meV": 126, "electron_polaron_mass_m_e": 1.1, "hole_frohlich_coupling": null, "hole_polaron_binding_meV": null, "hole_polaron_mass_m_e": null, "mean_longitudinal_polar_phonon_meV": 39}, "structure": {"cell": {"a": 6.586, "b": 6.578, "c": 9.886, "alpha": 71.59, "beta": 79.6, "gamma": 67.54}, "sites": [["K", "2i", 0.2282, 0.4565, 0.1109], ["K", "2i", 0.2446, 0.2593, 0.5224], ["K", "2i", 0.2537, 0.9126, 0.3249], ["K", "2i", 0.2728, 0.0136, 0.9379], ["Pb", "2i", 0.2824, 0.6529, 0.7449], ["O", "2i", 0.0256, 0.7978, 0.8825], ["O", "2i", 0.1321, 0.6587, 0.5762], ["O", "2i", 0.4766, 0.8581, 0.6941], ["O", "2i", 0.4779, 0.3312, 0.8609]], "relaxed_in": "r²SCAN", "starting_structure": "a measured one from the Crystallography Open Database"}, "ground_state": {"method": "r²SCAN", "program": "dft", "energy_above_hull_meV_per_atom": 0, "magnetic_order": "none"}, "notes_on_the_results": {"notes": ["ε∞ is 2.91 and ε₀ is 7.66, and 1/ε∞ − 1/ε₀, as a mean over directions, is 0.212. The longitudinal polar modes that screen most lie between 17 and 70 meV. One mean stands for them only roughly.", "Electrons, at Γ: the conductivity mass is 0.57, and α uses ⟨√m⟩² = 0.57. Summed over the polar modes, α is 3.08, and with a mean phonon of 39 meV the length √(ħ/2mω) is 13.1 Å. The polaron is bound by 126 meV, and its mass is 1.1.", "Holes, at the zone-boundary point k = (0.5, 0.5, 0): the conductivity mass is 6.5, and α uses ⟨√m⟩² = 12. Summed over the polar modes, α is 14.17, and with a mean phonon of 39 meV the length √(ħ/2mω) is 2.9 Å. The polaron is bound by 943 meV, and its mass is 5400. By direction and band, the masses run from about 4.6 to 24 or more, so one mass stands for them only roughly. The polaron's binding and mass are unsure, since so strongly coupled a carrier may well trap itself and hop, which a large polaron's model doesn't describe. None of these numbers for the holes counts as a value, since in r²SCAN another valley at Γ, or a flat stretch of the band, lies within 0.05 eV of their edge, and the model leaves that out."]}, "run_times": {"this_property": ["r²SCAN DFPT Γ-point phonons, permittivity and Born charges with their ground state (18 atoms, 48 k-points, further k-points of its own for the field's response): 83 s on 16 vCPUs (AMD EPYC).", "r²SCAN single point with band energies, 2 runs (18 atoms, 24 k-points, bands at 189 k-points): 14 to 15 s each on 16 vCPUs (AMD EPYC).", "r²SCAN single point with band energies, 2 runs (18 atoms, 24 k-points, bands at 7 k-points): 14 to 15 s each on 4 vCPUs (AMD EPYC).", "Together these used 32 vCPU-minutes."]}}